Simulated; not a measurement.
{"material": "amorphous SiO₂/largely crystalline HfO₂ with an oxide layer of 50% Hg and 50% Yb", "family": "dipole layers between amorphous silica and largely crystalline hafnia", "design": {"dopant": "Yb", "codopant": "Hg", "share": 50}, "added_cations_1e14_per_cm2": {"Hg": 3.63, "Yb": 3.63}, "method": "Learned potentials made this structure. NEP89 quenched the two films, and PET-MAD relaxed them, and then, with every mass set to 25 u, melted the middle of the stack at 5000 K, held it at 3200 K for 4.5 ps, cooled it to 1400 K in 9 ps and then to 100 K, and relaxed it. r²SCAN in VASP at 420 eV (PAW, Γ point, dipole correction) then relaxed it for up to 12 steps, towards 0.12 eV/Å. Atoms tagged 0 stayed where the potentials put them, and those tagged 2 moved as one body. A threshold shift is the vacuum step of a blank, which is the same stack with a layer of HfO₂, less this stack's. The learned potential is poor for open 4f shells, so it melted Lu in place of Yb, and only the DFT relaxation tells the two apart. There Yb is trivalent, with its 4f electrons held in the core, so their levels are left out of the gap. Our DFT code has no PAW file of Eu, Gd or Yb with 4f in the core, so VASP calculated these cells. The undoped ones are our DFT code's.", "check_against_measurements": "This method missed its check: for six elements, differences between mean shifts were 0.32 V off, where 0.25 was allowed and predicting no change gives 0.44. That supports a large change's direction, and not its size. The other quantities are unchecked. No measured shift was compared for Hg. No measured shift was compared for Yb.", "limits": "There is no silicon channel, gate metal or fixed charge, and the layer was put at the interface by hand. The potentials have no explicit long-range electrostatics. PET-MAD's energies favour large dipoles more than r²SCAN's do, so it probably exaggerates differences between layers. The slab's free faces can set its gap. The melt's height is fixed by an assumed volume for each oxide, which the added thickness mostly repeats.", "note": "This is one small glass. Its step scatters from glass to glass by 0.6 to 1.2 V, depending on the layer, so only the mean of many is a prediction. A state's shares are of its weight inside VASP's PAW spheres, and another division would give other shares.", "zero_of_the_shifts": "The blank only adds HfO₂ to HfO₂, which should shift nothing, yet its vacuum step lies 0.26 ± 0.05 V from that of the stack with no layer, for an unknown cause. So the zero of these shifts is unsure by about that much, and those from the blank were mostly more negative than the measured ones.", "r2SCAN": {"vacuum_step_hafnia_less_silica_eV": -0.304, "slab_gap_eV": 0.969, "highest_filled_state_shares": {"O": 0.88, "Si": 0.0, "Hf": 0.07, "Hg": 0.05, "Yb": 0.0}, "lowest_empty_state_shares": {"O": 0.52, "Si": 0.01, "Hf": 0.02, "Hg": 0.44, "Yb": 0.01}, "threshold_shift_V": -1.592, "largest_force_left_eV_per_angstrom": 0.483, "dopants": {"Hg": {"effective_coordination_number": 2.14, "oxygen_bond_angstrom": 2.103, "share_of_its_oxygens_on_Si": 0.89, "share_of_its_oxygens_on_Hf": 0.33}, "Yb": {"effective_coordination_number": 4.95, "oxygen_bond_angstrom": 2.199, "share_of_its_oxygens_on_Si": 0.61, "share_of_its_oxygens_on_Hf": 0.5}}, "Si_O_Si_bridges": 38, "oxygens_on_one_Si": 20, "O_O_bonds": 0}, "structure_from_the_learned_potentials": {"cell_angstrom": [10.5, 10.5, 29.0], "elements": "O O O O Si Si O Si Si Si Si O O Si O O O O Si O O O Si O O O Si Si O Si Si Si Si O O O O Si O O O Si O Si O O O O Si O O O O O O Si Si O Si O O O O O Si O O O O Si O O Hf O O O O O O O O O O O O O O Hf O Hf O Hf O O Hf O O O O O Hf Hf O Hf O O O O O Hf O Hf Hf Hf O Hf O Hf O Hf O O O O O O Hf Hf Hf O Hf O O O Hf Hf Hf O O O O Hf Hf O Hg O O Hg O Hg Yb O O Yb O O O Yb Yb O O Hg", "tags": "111001101011111101001001001001000101011101111011100000110100111010100101112111121122211222112212121121212222222112221212121211122212112121121112111111111111111111", "positions_angstrom": [[1.305, 3.245, 10.581], [6.35, 3.666, 11.831], [5.212, 7.998, 13.188], [1.158, 9.436, 7.24], [10.282, 9.322, 8.046], [10.049, 2.699, 16.984], [3.208, 7.149, 15.295], [3.871, 9.848, 6.554], [1.751, 1.738, 11.025], [7.702, 5.45, 6.505], [3.662, 0.272, 9.455], [3.522, 7.148, 10.237], [1.259, 5.936, 10.849], [6.093, 4.454, 14.806], [5.844, 6.353, 11.183], [8.48, 2.236, 12.663], [6.388, 6.367, 6.306], [0.638, 0.7, 11.662], [8.786, 3.986, 8.898], [4.925, 8.612, 6.384], [10.196, 4.665, 9.177], [4.45, 1.598, 8.875], [5.206, 7.167, 7.067], [7.448, 9.6, 10.598], [5.641, 7.363, 8.632], [8.546, 9.056, 5.466], [6.237, 6.883, 12.69], [4.771, 2.083, 7.362], [7.656, 3.997, 5.771], [1.168, 4.683, 9.827], [1.164, 9.407, 5.628], [3.706, 4.853, 7.962], [9.131, 0.048, 5.869], [4.75, 4.999, 9.209], [3.899, 6.18, 7.027], [8.21, 3.135, 10.182], [9.299, 10.493, 7.499], [7.946, 3.528, 11.897], [0.772, 7.654, 14.416], [0.292, 9.488, 19.505], [9.624, 7.906, 7.585], [0.286, 9.659, 11.154], [1.516, 8.618, 11.178], [4.224, 2.282, 15.143], [4.323, 10.247, 10.801], [0.422, 7.996, 5.22], [2.181, 0.924, 9.699], [9.573, 9.278, 12.112], [4.98, 6.506, 9.87], [3.931, 3.467, 7.13], [6.352, 2.299, 7.23], [4.395, 0.877, 6.319], [0.125, 0.099, 5.162], [2.744, 9.601, 5.369], [8.591, 3.268, 17.548], [2.374, 7.849, 14.141], [9.46, 7.758, 5.95], [2.858, 1.866, 12.184], [7.792, 2.586, 6.576], [8.871, 6.288, 5.73], [1.147, 9.725, 16.438], [8.687, 4.936, 11.996], [7.05, 3.18, 15.143], [8.246, 1.367, 5.587], [7.933, 9.18, 12.14], [8.867, 2.793, 7.788], [4.578, 3.822, 14.517], [2.251, 5.004, 8.661], [7.91, 5.144, 8.111], [2.258, 7.176, 11.248], [3.472, 9.816, 8.142], [10.332, 9.619, 9.604], [6.61, 2.499, 17.38], [4.948, 1.158, 14.228], [1.474, 9.544, 23.835], [10.356, 1.496, 18.073], [0.678, 6.516, 19.853], [0.564, 3.978, 16.816], [8.667, 6.968, 15.39], [6.717, 6.046, 23.838], [3.054, 9.495, 20.226], [2.668, 6.969, 12.771], [1.789, 7.794, 22.018], [9.532, 9.549, 23.785], [9.528, 6.053, 23.792], [6.121, 5.338, 16.211], [5.552, 9.33, 19.515], [5.569, 0.796, 23.406], [4.319, 4.303, 21.825], [8.161, 6.049, 22.316], [8.62, 8.451, 17.676], [4.393, 7.719, 19.766], [4.319, 0.796, 21.82], [7.045, 4.298, 22.022], [7.597, 6.672, 16.936], [7.044, 0.797, 22.022], [8.304, 6.164, 20.293], [4.275, 6.056, 23.783], [3.118, 4.958, 17.921], [6.137, 8.124, 17.037], [5.573, 4.298, 23.409], [6.944, 9.712, 18.067], [7.043, 7.798, 22.024], [8.824, 4.305, 19.512], [1.792, 0.796, 22.018], [9.571, 0.798, 21.832], [9.531, 2.547, 23.786], [6.718, 9.548, 23.838], [1.79, 4.3, 22.012], [2.907, 9.545, 22.302], [4.276, 9.549, 23.775], [4.255, 0.677, 19.586], [1.892, 9.31, 18.239], [0.326, 0.796, 23.413], [9.57, 4.3, 21.833], [5.569, 7.797, 23.41], [2.598, 2.097, 15.101], [0.327, 4.296, 23.413], [6.376, 5.601, 13.689], [0.324, 7.795, 23.416], [9.06, 5.864, 18.063], [1.473, 6.042, 23.836], [3.292, 6.011, 20.311], [1.474, 2.55, 23.829], [9.602, 10.006, 14.819], [6.032, 1.064, 18.702], [9.637, 0.704, 19.742], [2.91, 6.047, 22.304], [8.159, 9.548, 22.314], [4.276, 2.548, 23.774], [1.124, 5.434, 18.199], [6.718, 2.547, 23.833], [0.205, 4.044, 19.318], [7.399, 0.655, 16.652], [8.161, 2.547, 22.312], [9.669, 7.582, 19.45], [2.908, 2.549, 22.3], [8.482, 2.387, 20.208], [6.198, 3.769, 18.909], [9.572, 7.794, 21.832], [5.414, 6.264, 18.882], [4.362, 4.432, 19.517], [10.084, 8.344, 15.856], [4.318, 7.796, 21.822], [1.536, 3.961, 14.617], [10.022, 2.011, 15.494], [7.138, 10.171, 13.146], [7.812, 1.029, 10.299], [0.606, 7.415, 17.505], [4.636, 2.755, 11.961], [4.358, 6.544, 16.85], [3.278, 7.887, 18.124], [3.058, 0.393, 18.081], [4.65, 9.968, 12.931], [7.673, 7.619, 12.453], [4.779, 2.404, 16.642], [2.661, 9.465, 13.876], [1.082, 0.48, 14.837], [8.096, 1.116, 14.555], [3.548, 2.573, 20.07], [8.218, 9.82, 19.865], [10.237, 5.246, 13.363]]}, "structure_after_r2SCAN": {"cell_angstrom": [10.5, 10.5, 29.0], "elements": "O O O O Si Si O Si Si Si Si O O Si O O O O Si O O O Si O O O Si Si O Si Si Si Si O O O O Si O O O Si O Si O O O O Si O O O O O O Si Si O Si O O O O O Si O O O O Si O O Hf O O O O O O O O O O O O O O Hf O Hf O Hf O O Hf O O O O O Hf Hf O Hf O O O O O Hf O Hf Hf Hf O Hf O Hf O Hf O O O O O O Hf Hf Hf O Hf O O O Hf Hf Hf O O O O Hf Hf O Hg O O Hg O Hg Yb O O Yb O O O Yb Yb O O Hg", "tags": "111001101011111101001001001001000101011101111011100000110100111010100101112111121122211222112212121121212222222112221212121211122212112121121112111111111111111111", "positions_angstrom": [[1.307, 3.267, 10.578], [6.559, 3.707, 12.074], [5.183, 8.063, 13.138], [1.158, 9.436, 7.24], [10.282, 9.322, 8.046], [10.07, 2.969, 16.984], [2.994, 7.048, 15.274], [3.871, 9.848, 6.554], [1.802, 1.77, 10.982], [7.702, 5.45, 6.505], [3.656, 0.274, 9.44], [3.527, 7.141, 10.253], [1.227, 5.967, 10.812], [6.106, 4.575, 14.704], [5.864, 6.365, 11.166], [8.686, 2.209, 12.658], [6.388, 6.367, 6.306], [0.72, 0.725, 11.667], [8.786, 3.986, 8.898], [4.925, 8.612, 6.384], [10.2, 4.665, 9.144], [4.45, 1.598, 8.875], [5.206, 7.167, 7.067], [7.465, 9.671, 10.579], [5.641, 7.363, 8.632], [8.546, 9.056, 5.466], [6.236, 6.985, 12.634], [4.771, 2.083, 7.362], [7.656, 3.997, 5.771], [1.156, 4.694, 9.814], [1.164, 9.407, 5.628], [3.706, 4.853, 7.962], [9.131, 0.048, 5.869], [4.754, 5.0, 9.214], [3.899, 6.18, 7.027], [8.251, 3.223, 10.243], [9.299, 10.493, 7.499], [8.153, 3.546, 11.985], [0.629, 7.676, 14.331], [0.147, 9.693, 19.35], [9.624, 7.906, 7.585], [0.31, 9.703, 11.149], [1.515, 8.629, 11.185], [4.187, 2.47, 15.008], [4.304, 10.225, 10.784], [0.422, 7.996, 5.22], [2.173, 0.933, 9.653], [9.588, 9.339, 12.12], [4.98, 6.513, 9.86], [3.931, 3.467, 7.13], [6.352, 2.299, 7.23], [4.395, 0.877, 6.319], [0.125, 0.099, 5.162], [2.744, 9.601, 5.369], [8.56, 3.475, 17.422], [2.288, 7.847, 14.088], [9.46, 7.758, 5.95], [2.996, 1.902, 12.052], [7.792, 2.586, 6.576], [8.871, 6.288, 5.73], [1.179, 9.785, 16.336], [9.041, 4.868, 12.13], [7.065, 3.315, 15.07], [8.246, 1.367, 5.587], [7.943, 9.292, 12.123], [8.867, 2.793, 7.788], [4.599, 3.979, 14.343], [2.251, 5.004, 8.661], [7.91, 5.144, 8.111], [2.239, 7.18, 11.219], [3.472, 9.816, 8.142], [10.341, 9.629, 9.607], [6.582, 2.688, 17.273], [4.853, 1.284, 14.133], [1.349, 9.743, 23.695], [10.41, 1.77, 18.057], [0.44, 6.741, 19.952], [0.542, 4.371, 16.833], [8.705, 7.182, 15.22], [6.591, 6.244, 23.698], [2.933, 9.679, 20.083], [2.582, 6.91, 12.763], [1.663, 7.992, 21.878], [9.406, 9.748, 23.646], [9.403, 6.252, 23.653], [6.07, 5.49, 16.1], [5.398, 9.506, 19.329], [5.444, 0.995, 23.267], [4.193, 4.502, 21.685], [8.035, 6.248, 22.176], [8.542, 8.715, 17.42], [4.259, 7.924, 19.672], [4.193, 0.995, 21.68], [6.919, 4.497, 21.882], [7.484, 6.916, 16.691], [6.918, 0.996, 21.882], [8.156, 6.364, 20.173], [4.149, 6.255, 23.643], [3.203, 5.05, 17.805], [6.022, 8.307, 16.896], [5.447, 4.496, 23.27], [6.829, 9.923, 17.966], [6.917, 7.996, 21.885], [8.577, 4.542, 19.352], [1.666, 0.995, 21.878], [9.446, 0.996, 21.692], [9.405, 2.746, 23.647], [6.592, 9.746, 23.698], [1.664, 4.499, 21.872], [2.781, 9.744, 22.162], [4.15, 9.747, 23.635], [4.167, 0.881, 19.47], [1.827, 9.513, 18.225], [0.201, 0.994, 23.273], [9.445, 4.499, 21.693], [5.443, 7.996, 23.271], [2.552, 2.358, 14.924], [0.201, 4.495, 23.274], [6.502, 5.75, 13.653], [0.199, 7.993, 23.276], [8.713, 6.135, 17.949], [1.348, 6.241, 23.696], [2.996, 6.131, 20.062], [1.348, 2.748, 23.689], [9.658, 10.196, 14.815], [5.933, 1.263, 18.573], [9.529, 0.92, 19.637], [2.784, 6.246, 22.165], [8.033, 9.746, 22.174], [4.151, 2.747, 23.634], [1.31, 5.778, 18.459], [6.592, 2.746, 23.694], [0.059, 4.359, 19.067], [7.408, 0.865, 16.601], [8.036, 2.746, 22.173], [9.492, 7.783, 19.341], [2.782, 2.748, 22.16], [8.397, 2.594, 20.047], [6.278, 4.013, 18.799], [9.446, 7.993, 21.692], [5.304, 6.472, 18.857], [4.382, 4.607, 19.432], [10.032, 8.596, 15.941], [4.193, 7.995, 21.682], [1.524, 4.426, 14.92], [10.124, 2.271, 15.488], [7.151, 10.27, 13.143], [7.838, 1.112, 10.299], [0.464, 7.536, 17.564], [4.776, 2.856, 11.893], [4.3, 6.662, 16.804], [3.09, 7.969, 18.035], [2.988, 0.57, 17.96], [4.606, 10.048, 12.903], [7.686, 7.709, 12.397], [4.768, 2.607, 16.5], [2.612, 9.443, 13.849], [1.116, 0.672, 14.82], [8.153, 1.238, 14.54], [3.522, 2.779, 19.904], [8.103, 10.009, 19.669], [9.899, 6.191, 13.42]]}, "run_times": ["melt and quench of 2 cells with the learned potential PET-MAD, 64 runs (162 atoms): 2,066 to 5,110 s each on 4 vCPUs (AMD EPYC, Intel Xeon).", "r²SCAN relaxation in VASP, 114 runs (162 atoms): 1,235 to 19,064 s each on 16 vCPUs (AMD EPYC, Intel Xeon).", "HSE06 single point in VASP, 3 runs (162 atoms): 1,603 to 1,974 s each on 16 vCPUs (AMD EPYC)."]}